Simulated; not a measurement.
{"formula": "BaNi3S3", "space_group": "P6_3/m", "property": "orbital make-up of the electronic states", "method": {"name": "r²SCAN, with Löwdin's projections of the states", "program": "our DFT code", "known_error": "In our tests on 61 crystals, our DFT code and VASP agreed within 0.05 eV on a centre and 1 point on a share nine times in ten, but another choice of orbitals often changes a share by 10 to 60% of itself, and typically moves a centre by 0.1 eV, or by 0.3 for an early metal's d and 0.7 for a metal's p."}, "notes": ["Our DFT code projects the states on free atoms' orbitals, made orthogonal by Löwdin's method, and our own script averages over energy, so counts and shares are approximate.", "A shell's centre is the mean energy of the middle 80% of its filled states, over all its element's atoms, and its marks are the means around their 10% and 90% points. Its count includes its share of the bonds, so a formally empty shell has one too.", "Energies are from the Fermi level, and states are counted down to −12 eV, or −17 for Ba 5p and S 3p. A shell may have gaps between its marks, so its centre is a mean and needn't be a level. Weight in a distant band can pull a mark far out, and the centre too.", "Densities of states are of both spins, and are converged to about 5%, except beside narrow peaks and in dips. Those at the Fermi level are averaged over about 0.1 eV, so beside a steep edge they take in its tail.", "The rest of the states lies in shells that aren't named, such as most elements' outer s, or in no orbital, as between the atoms. Most metals' empty p shells aren't projected on, so their neighbours' counts and shares take in part of that weight.", "The empty d shell of Ba is projected on for the shares, and not for the counts.", "The d shell of Ba is wide enough to take in part of the neighbours' states, so its weight at the Fermi level can be too high.", "These states are calculated without spin–orbit coupling, which would split Ba 5p.", "The remaining notes are on the crystal's structure and ground state.", "r²SCAN can give a metal moments that are too large, or that the real one lacks, and can choose the wrong order."], "caution": "The crystal's structure or ground state is in some doubt; see the notes after the results.", "values": {"filled_shells": {"Ba 5p": {"electrons_per_atom": 6.0, "centre_eV": -13.45, "lower_mark_eV": -14.5, "upper_mark_eV": -12.8}, "Ni 3d": {"electrons_per_atom": 8.8, "centre_eV": -2.06, "lower_mark_eV": -4.5, "upper_mark_eV": -0.7}, "S 3p": {"electrons_per_atom": 5.0, "centre_eV": -4.33, "lower_mark_eV": -6.3, "upper_mark_eV": -1.2}}, "states_at_the_fermi_level_per_eV_per_atom": 0.35, "mean_states_per_eV_per_atom_in_ranges_from_the_fermi_level": {"−1.5 to 0 eV": 1.06, "−0.3 to 0 eV": 0.53, "0 to 0.3 eV": 0.31, "0 to 1.5 eV": 0.38}, "shares_at_the_fermi_level_percent": {"Ni 3d": 63, "S 3p": 26, "Ba 5d": 4, "the rest": 8}, "states_at_the_fermi_level_per_eV_per_atom_of_its_element": {"Ba 5d": 0.088, "Ni 3d": 0.51, "S 3p": 0.21}}, "structure": {"cell": {"a": 8.392, "c": 4.137}, "sites": [["Ba", "2c", "1/3", "2/3", 0.25], ["Ni", "6h", 0.0339, 0.2066, 0.25], ["S", "6h", 0.3418, 0.282, 0.25]], "relaxed_in": "r²SCAN", "starting_structure": "a calculated one from the Alexandria database"}, "ground_state": {"method": "r²SCAN", "program": "our DFT code", "energy_above_hull_meV_per_atom": 72, "magnetic_order": "antiferromagnetic", "kind_of_order_is_decided_in_this_method": false}, "notes_on_the_results": {"notes": ["Within 1.5 eV of the Fermi level the density of states, per eV and atom and averaged over about 0.1 eV, is highest (2.23) at −0.95 eV. It stays above half of that from −1.23 to −0.68 eV. Within 1.5 eV of the Fermi level it is lowest (0.008) at +1.35 eV.", "The remaining notes are on the crystal's structure and ground state.", "The magnetic order is undecided, since the lowest states are too close to rank with confidence.", "Against the structure on which the magnetic orders were first compared, the lowest one's relaxation strains the crystal by up to 1.3% and shifts atoms by up to 0.06 Å."]}, "run_times": {"this_property": ["Our DFT code, r²SCAN single point with density of states, 2 runs (14 atoms, 225 k-points, 1,296-point k-mesh for the density of states, spin-polarised): 1.8 to 2.0 min each on 16 vCPUs (AMD EPYC).", "Of these, the runs added for the analysis of the shells (methods run: r²SCAN) used 32 vCPU-minutes.", "Of these, the runs added for the analysis of the Fermi level (methods run: r²SCAN) used 29 vCPU-minutes.", "A calculation may also rest on runs that weren't added for it."]}}